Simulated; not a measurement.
{"formula": "TiV4Ga", "space_group": "Cmmm", "property": "magnetic ground state among collinear orders", "method": {"name": "r²SCAN", "program": "dft", "known_error": "On metals of V to Ni other than oxides and halides in our tests, it told rightly whether a magnet has a net moment or is an antiferromagnet in 82 of 96, made strong magnets' net moments 14% too large on average, and gave moments to 13 of 22 that have no magnetic order. Its competing phases and elements may have used any of our builds. Put on one zero, their energies agreed within 0.13 meV per atom in nine of ten, but about one magnetic run in fifty ended in another state."}, "notes": ["The moments are spins alone, and a site's is that within a sphere whose radius is about 0.4 of its atom's shortest bond.", "A label such as V1 counts that element's sites, in the structure's order.", "Plain r²SCAN's moments in the antiferromagnetic metals that we tested were about right where the measured ones are large, but 1 to 2 μB too high where those are about 2 μB or less. Plain r²SCAN also gives moments, small or large, to many metals that have no magnetic order."], "caution": "Some of these results are doubtful; see the notes after them.", "values": {"magnetic_order": "antiferromagnetic", "kind_of_order_is_decided_in_this_method": true, "net_moment_μB_per_formula_unit": 0.0, "site_moments_μB": {"V1": [1.35, -1.35], "V2": [1.0, -1.0]}, "list_of_orders": [{"order": "the ground state's order (spins opposed in all of the V1–V2 pairs at 2.54 Å and all of the V1–V1 pairs at 2.54 Å)", "energy_meV_per_magnetic_atom": -54}, {"order": "spins opposed in all of the V1–V2 pairs at 2.54 Å and none of the V1–V1 pairs at 2.54 Å", "energy_meV_per_magnetic_atom": -35}, {"order": "spins opposed in none of the V1–V2 pairs at 2.54 Å and all of the V1–V1 pairs at 2.54 Å", "energy_meV_per_magnetic_atom": -14.8}, {"order": "spins opposed in all of the V1–V2 pairs at 2.54 Å, none of the V1–V1 pairs at 2.54 Å, all of the Ti–V1 pairs at 2.74 Å and all at 2.88 Å (0.2 μB on Ti and 0.6 to 1.0 μB on V)", "energy_meV_per_magnetic_atom": 0}]}, "structure": {"cell": {"a": 4.419, "b": 9.009, "c": 4.378}, "sites": [["Ti", "2a", 0, 0, 0], ["V", "4i", 0, 0.3199, 0], ["V", "4j", 0, 0.1776, 0.5], ["Ga", "2c", 0.5, 0, 0.5]], "relaxed_in": "r²SCAN", "starting_structure": "a calculated one from the Alexandria database"}, "ground_state": {"method": "r²SCAN", "program": "dft", "energy_above_hull_meV_per_atom": 73}, "notes_on_the_results": {"notes": ["By their coarse meshes of k-points, the list's energies can be several meV off.", "Spins are opposed in all of the V1–V2 pairs at 2.54 Å and in all of the V1–V1 pairs at 2.54 Å. The spins form alternating (010) layers, 1.3 to 3.2 Å apart.", "This is the lowest state found from 34 collinear starts. The list's distances and energies, per V, are from rougher runs with fewer k-points, on one structure close to the final one. With the two compared states relaxed and with the full k-points, this state lies 35 meV per V below the state without moments. The list leaves out further states, from −6.9 up."]}}